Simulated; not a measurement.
{"material": "amorphous Ge₄₄In₁₁Se₂₇Te₁₈", "nominal_atomic_percent": {"Ge": 44.0, "In": 11.0, "Se": 27.0, "Te": 18.0}, "how_its_cells_were_made": "A learned potential (a NEP) cooled 6 melts of about 100 atoms (starting temperature 1200 K) at 0.7 K/ps, under 0.3 GPa, and another, PET-MAD, annealed them. VASP, in r²SCAN+rVV10 without spin, then relaxed each glass's atoms and volume at 0 K. The melts were cooled under a load, which was chosen to bring six trial glasses near their measured densities. So fast a quench leaves more disorder than a real glass has, and the composition may really crystallise or unmix.", "cells": 6, "density": {"method": "The volume that VASP's r²SCAN+rVV10 gave after the learned potential's quench.", "known_error": "It was about 4% under the measured density in 32 chalcogenide glasses and films.", "g_per_cm3": 5.32}, "thermal_conductivity": {"method": "Calculated by the harmonic theory of Allen and Feldman, in r²SCAN+rVV10 without spin, by our plane-wave PAW DFT code. That relaxed each cell's atoms again at its volume, to 0.003 eV/Å, and found its force constants by perturbation theory, at 300 eV and Γ. They were interpolated to 4×4×4 wavevectors. The long-ranged forces of the Born charges are left out in every cell, and the levels there are smeared by 0.05 eV. A mode's diffusivity sums its couplings to the others by the heat flux, and we gave that sum's delta function a Gaussian's standard deviation of 0.36 to 0.4 meV, which is four spacings of the lower half of the modes. The modes have Bose–Einstein statistics, and the structure is frozen at every temperature. Anharmonicity, the long free paths of sound waves, any electrons' heat and a film's interfaces are left out.", "known_error": "It usually reads low, and it failed its check on changes. For about 35 chalcogenide glasses and films at room temperature, it gave a median of about 0.75 of the measured value, and 0.6 to 1.15 for eight in ten. Most bulk selenides read about 0.7, as did Ge₂Sb₂Te₅, the best-measured film, while one laboratory's films and two Te-rich glasses mostly read high. It followed the changes among bulk Ge–Ga–Se glasses, but among like tellurides it did worse than assuming none. Other temperatures are unchecked, and many such glasses soften or crystallise below 600 K.", "numerical_tests": "In tests on about ten chalcogenide cells, another k-point moved the value at 300 K by up to 4%, and the recommended 500 eV by about 1% at most. Leaving out the Born charges' forces lowered it by 2 to 6%. VASP's force constants, with our own sum, gave 7% more in one cell. Twice the atoms moved GeSe₂'s by −1 ± 3%.", "at_300_k_w_per_m_k": 0.194, "its_standard_error_over_the_cells": 0.005, "by_cell_at_300_k_w_per_m_k": {"1": 0.197, "2": 0.208, "3": 0.194, "4": 0.206, "5": 0.178, "6": 0.183}, "thermal_diffusivity_at_300_k_mm2_per_s": 0.136, "by_temperature_w_per_m_k": {"100 K": 0.175, "150 K": 0.186, "200 K": 0.191, "250 K": 0.193, "300 K": 0.194, "400 K": 0.196, "500 K": 0.196, "600 K": 0.197}, "notes_on_the_results": {"cautions": ["Cell 3: Its response to a field was very uneven, or off by over 10% by the program's estimate, so it was run again without the field.", "Cell 6: Its response to a field was very uneven, or off by over 10% by the program's estimate, so it was run again without the field."]}}, "minimum_thermal_conductivity": {"method": "Cahill and Pohl's formula, for comparison, with the speeds of sound from Voigt's averages of VASP's r²SCAN+rVV10 elastic constants. For those a learned potential proposed how the ions follow a strain.", "known_error": "It reads high. For about 35 chalcogenides, the value at 300 K was a median 1.3 times the measured one, and 1.1 to 2.1 for eight in ten. Such cells' Young's moduli average about 14% under the measured ones, so the speeds are probably a little low.", "longitudinal_and_transverse_speeds_km_per_s": [2.92, 1.6], "at_300_k_w_per_m_k": 0.36, "at_high_temperature_w_per_m_k": 0.37}, "thermodynamics": {"method": "Our harmonic sums over the same r²SCAN+rVV10 modes of our DFT code, at constant volume.", "known_error": "They weren't checked against measurements. They leave out anharmonicity, expansion, the glass transition and the configurational entropy.", "heat_capacity_j_per_g_k": {"100 K": 0.207, "150 K": 0.241, "200 K": 0.257, "250 K": 0.265, "300 K": 0.269, "400 K": 0.274, "500 K": 0.276, "600 K": 0.278}, "vibrational_entropy_at_300_k_j_per_k_and_mole_of_atoms": 42.3, "zero_point_energy_mev_per_atom": 24.1}, "vibrations": {"method": "Our sums over the same harmonic r²SCAN+rVV10 modes and Allen–Feldman diffusivities of our DFT code, with the cells pooled. A participation ratio is 1 where all atoms share a mode's energy equally.", "known_error": "They weren't checked against measurements. In four cells of various glasses, VASP's wavenumbers agreed within about 5 cm⁻¹ (root mean square). So small a cell describes the lowest band poorly, and overstates a localised mode's participation ratio.", "columns": ["per cent of the modes", "their mean diffusivity in mm²/s", "per cent of the conductivity at 300 K", "their mean participation ratio at Γ"], "by_wavenumber_per_cm": {"0 to 20": [1.5, 0.645, 7.3, 0.17], "20 to 40": [7.6, 0.327, 18.9, 0.39], "40 to 60": [11.8, 0.246, 22.3, 0.47], "60 to 80": [12.8, 0.196, 19.2, 0.49], "80 to 100": [10.6, 0.143, 11.4, 0.45], "100 to 120": [6.8, 0.104, 5.3, 0.32], "120 to 140": [5.9, 0.084, 3.7, 0.28], "140 to 160": [7.0, 0.065, 3.4, 0.25], "160 to 180": [7.6, 0.054, 3.0, 0.24], "180 to 200": [7.0, 0.041, 2.0, 0.2], "200 to 220": [7.0, 0.036, 1.8, 0.18], "220 to 240": [5.8, 0.022, 0.9, 0.13], "240 to 260": [4.1, 0.016, 0.4, 0.1], "260 to 280": [3.4, 0.013, 0.3, 0.09], "280 to 300": [1.0, 0.004, 0.0, 0.05], "300 to 320": [0.2, 0.001, 0.0, 0.03]}}, "run_times": ["r²SCAN+rVV10 relaxation, perturbation theory and Allen–Feldman sums in our DFT code, 6 runs (99 to 101 atoms): 859 to 1,151 s each on 16 vCPUs (AMD EPYC).", "r²SCAN+rVV10 relaxation, perturbation theory with a field and Allen–Feldman sums in our DFT code, 2 runs (99 to 101 atoms): 1,069 to 1,088 s each on 16 vCPUs (AMD EPYC)."]}